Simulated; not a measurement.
{"formula": "Gd2Ge2O7", "space_group": "P4_12_12", "property": "lattice thermal conductivity", "of": {"temperature_K": 600}, "method": {"name": "the phonons' Boltzmann equation with three-phonon, four-phonon and isotope scattering but none by spins, and wave-like tunnelling between branches, on forces from r²SCAN", "program": "The DFT code, phono3py 4.13 and FourPhonon 1.3, with our own scripts for the force constants", "known_error": "In our test of r²SCAN near 300 K on 7 crystals with such strongly damped phonons, it was typically a factor of 1.4 from the measured value, and mostly too low. None of those was a metal or a magnet, or held hydrogen."}, "notes": ["The crystal is taken as perfectly ordered, and any mixing of its elements on one kind of site, as in a solid solution, would usually lower the conductivity, and greatly if their masses differ widely.", "The conductivity is a mean over directions, for the perfect lattice as it is at 0 K, whether or not that survives to this temperature.", "The force constants were fitted to the forces in 36 randomly displaced supercells, with Born charges found by perturbation theory with PBEsol, on the crystal as relaxed in that.", "The forces are those of the antiferromagnetic state that was calculated, at 0 K. Heat that the spins carry is left out, and so is their scattering of phonons. That scattering would lower the lattice's part, above all where the spins are disordered. In our test at 300 K, MnF₂, MnO and MnTe, and NiO and Fe₂O₃ with a U, came out at 0.7 to 1.4 times their measured conductivities, but Cr₂O₃ at 3.4 times.", "The strongest bonds set the cubic forces' share, which says little of a loosely held atom.", "The carriers' medians are weighted by the heat that each mode carries, and that of the free path needn't be the product of the other two. These medians follow whichever modes still carry the heat, so more scattering can raise them.", "Branches are counted from the lowest at each wavevector.", "The phonons' mesh has 75 wavevectors, and a listed mode's share of the heat is that of all its equivalent wavevectors together. The modes nearest Γ also stand for the longer waves that the mesh misses, so their shares, and those of the lowest frequencies, depend on the mesh. The four-phonon rates are sampled at random, so the lifetime and share of a mode that is scattered mostly that way can be far off.", "Tunnelling between branches is in the conductivity, and is left out of the shares of the heat and of the medians.", "The grains' walls are taken to scatter every phonon. The values by axis within one grain have the bulk crystal's tunnelling.", "The heat capacity and the diffusivity too are the vibrations' alone.", "Wavevectors q are in the reciprocal axes of the conventional cell.", "The remaining notes are on the crystal's structure and ground state.", "The gap in r²SCAN is typically 20 to 30% too narrow, by our tests.", "r²SCAN can choose the wrong magnetic order, or give one to a crystal that really has none."], "caution": "Some of these results are doubtful; see the notes after them.", "values": {"conductivity_W_per_m_K": 1.9, "conductivity_by_axis_W_per_m_K": {"a": 1.8, "b": 1.8, "c": 2.1}, "isotopically_pure_conductivity_W_per_m_K": 1.9, "conductivity_in_100_nm_grains_W_per_m_K": 1.6, "conductivity_by_axis_within_one_100_nm_grain_W_per_m_K": {"a": 1.5, "b": 1.5, "c": 1.9}, "frequency_below_which_heat_is_carried_in_100_nm_grains_cm-1": {"50%": 55, "90%": 124}, "percent_of_heat_by_the_lowest_three_branches_in_100_nm_grains": 59, "lattice_thermal_diffusivity_mm2_per_s": 0.68, "isochoric_heat_capacity_MJ_per_m3_K": 2.81, "heat_carriers": {"median_free_path_nm": 13, "median_speed_km_per_s": 2.3, "median_lifetime_ps": 5.3, "percent_of_heat_capacity_that_carries_half_the_heat": 0.57}, "frequency_below_which_heat_is_carried_cm-1": {"50%": 53, "90%": 115}, "percent_of_heat_by_frequency_cm-1": {"0 to 25": 13, "25 to 50": 34, "50 to 75": 32, "75 to 100": 10, "100 to 125": 4, "125 to 150": 2, "150 to 175": 1, "175 to 200": 1, "200 to 225": 1, "over 225": 4}, "percent_of_heat_by_branch": {"1": 28, "2": 27, "3": 9, "4": 4, "5": 10, "6": 4, "7 to 132": 18}, "modes_that_carry_the_most_heat": [{"branch": 2, "at": "q = (1/5, 0, 0)", "equivalent_wavevectors": 4, "frequency_cm-1": 26, "speed_km_per_s": 2.6, "lifetime_ps": 30, "percent_of_heat": 11.1}, {"branch": 1, "at": "q = (1/5, 0, 1/3)", "equivalent_wavevectors": 8, "frequency_cm-1": 33, "speed_km_per_s": 2.3, "lifetime_ps": 14, "percent_of_heat": 7.4}, {"branch": 1, "at": "q = (1/5, 0, 0)", "equivalent_wavevectors": 4, "frequency_cm-1": 23, "speed_km_per_s": 2.3, "lifetime_ps": 18, "percent_of_heat": 5.6}, {"branch": 2, "at": "q = (1/5, 1/5, 1/3)", "equivalent_wavevectors": 8, "frequency_cm-1": 54, "speed_km_per_s": 3.3, "lifetime_ps": 5.5, "percent_of_heat": 5.2}, {"branch": 5, "at": "q = (0, 0, 1/3)", "equivalent_wavevectors": 2, "frequency_cm-1": 55, "speed_km_per_s": 5.6, "lifetime_ps": 5.1, "percent_of_heat": 4.2}, {"branch": 1, "at": "q = (0, 0, 1/3)", "equivalent_wavevectors": 2, "frequency_cm-1": 21, "speed_km_per_s": 2.4, "lifetime_ps": 26, "percent_of_heat": 4.0}, {"branch": 1, "at": "q = (1/5, 1/5, 1/3)", "equivalent_wavevectors": 8, "frequency_cm-1": 49, "speed_km_per_s": 2.8, "lifetime_ps": 5.8, "percent_of_heat": 3.9}, {"branch": 5, "at": "q = (1/5, 0, 1/3)", "equivalent_wavevectors": 8, "frequency_cm-1": 69, "speed_km_per_s": 3.7, "lifetime_ps": 2.6, "percent_of_heat": 3.5}], "heat_capacity_weighted_anharmonic_linewidth_percent_of_frequency": 4.6, "cubic_forces_at_classical_thermal_displacements_percent_of_harmonic": 21, "four_phonon_percent_of_heat_carrying_phonons_scattering": 18, "tunnelling_percent_of_conductivity": 34}, "structure": {"cell": {"a": 6.889, "c": 12.548}, "sites": [["Gd", "8b", 0.1227, 0.3501, 0.1152], ["Ge", "8b", 0.0985, 0.1549, 0.629], ["O", "4a", 0.8038, 0.8038, 0], ["O", "8b", 0.0276, 0.0756, 0.8752], ["O", "8b", 0.0607, 0.6615, 0.1777], ["O", "8b", 0.143, 0.3105, 0.2959]], "relaxed_in": "r²SCAN", "starting_structure": "a calculated one from the Open Quantum Materials Database"}, "ground_state": {"method": "r²SCAN", "program": "dft", "energy_above_hull_meV_per_atom": 0, "magnetic_order": "antiferromagnetic", "kind_of_order_is_decided_in_this_method": false}, "notes_on_the_results": {"notes": ["The conductivity would be 16% higher without four-phonon scattering, and unchanged in the relaxation-time approximation.", "Our own correction for the longest sound waves, which phono3py's mesh samples poorly, gives 14% of the conductivity.", "Tunnelling isn't calculated again for the mean values without four-phonon scattering, with one isotope of each element and in grains, but is held at 0.64 W/(m K).", "By the fitted force constants, the lowest optical mode at Γ is 51 cm⁻¹, moving the atoms mostly perpendicular to c, with 66% of its kinetic energy on Gd, 18% on Ge and 16% on O; and the lowest mode of the waves that double the cell, at Z, is 30 cm⁻¹, moving the atoms mostly perpendicular to c, with 58% of its kinetic energy on Gd, 24% on Ge and 18% on O. Under 40 cm⁻¹ the fit can be off by tens of cm⁻¹, and can hide a weak instability.", "At 600 K its phonons are strongly damped. Heat then also shifts their frequencies, which is left out, and can change the value by a third or more.", "A separate calculation of its harmonic spectrum, by frozen waves, found no imaginary mode at its own wavevectors.", "The remaining notes are on the crystal's structure and ground state.", "The magnetic order is undecided, since the lowest states are too close to rank with confidence."]}, "run_times": {"this_property": ["Drawing of randomly displaced supercells: 3 s on 4 vCPUs (AMD EPYC).", "r²SCAN single point, 40 runs (spin-polarised): from 35 s (132 atoms, 2 k-points) to 6.6 min (220 atoms, 6 k-points) on 16 vCPUs, summing to 68 min.", "PBEsol single point (44 atoms, 16 k-points, spin-polarised): 60 s on 4 vCPUs (AMD EPYC).", "PBEsol single point (44 atoms, 64 k-points, spin-polarised): 51 s on 16 vCPUs (AMD EPYC).", "PBEsol relaxation (44 atoms, 16 k-points, spin-polarised, 6 steps): 41 s on 16 vCPUs (AMD EPYC).", "PBEsol single point with band energies, 2 runs (44 atoms, 64 k-points, spin-polarised): 75 s (bands at 4 k-points) and 3.1 min (bands at 41 k-points) on 16 vCPUs (AMD EPYC).", "PBEsol DFPT permittivity and Born charges with their ground state (44 atoms, 16 k-points, 72-point k-mesh for the field's response in a reduced basis, spin-polarised): 18 min on 16 vCPUs (AMD EPYC).", "phono3py and FourPhonon, phonon Boltzmann transport with three-phonon scattering and randomly sampled four-phonon processes, after a fit of force constants to given forces (44 atoms, 75 three-phonon q-points): 5.2 min on 16 vCPUs (AMD EPYC).", "Together these used 26 vCPU-hours."]}}